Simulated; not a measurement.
{"formula": "FeNi3", "space_group": "P-6m2", "property": "magnetic ground state among collinear orders", "method": {"name": "r²SCAN", "program": "dft", "known_error": "On metals of V to Ni other than oxides and halides in our tests, it told rightly whether a magnet has a net moment or is an antiferromagnet in 82 of 96, made strong magnets' net moments 14% too large on average, and gave moments to 13 of 22 that have no magnetic order. Its competing phases and elements may have used any of our builds. Put on one zero, their energies agreed within 0.13 meV per atom in nine of ten, but about one magnetic run in fifty ended in another state."}, "notes": ["The moments are spins alone, and a site's is that within a sphere whose radius is about 0.4 of its atom's shortest bond.", "A label such as Ni1 counts that element's sites, in the structure's order.", "Moments that are too large can reverse the polarisation's sign, as they do in iron.", "r²SCAN puts the magnetic metals Cr, Fe and Co too low in energy beside many of their compounds, so one that has been made can seem unstable, most of all where that element is among its competing phases.", "In our tests r²SCAN made most magnetic metals' net moments too large, a few by over half. A weak moment can be several times too large, and even a large one may not be real."], "caution": "Some of these results are doubtful; see the notes after them.", "values": {"magnetic_order": "ferromagnetic", "kind_of_order_is_decided_in_this_method": true, "net_moment_μB_per_formula_unit": 4.97, "magnetisation_T": 1.33, "site_moments_μB": {"Fe": 2.87, "Ni1": 0.79, "Ni2": 0.8}, "spin_polarisation_at_fermi_level_percent": -63, "list_of_orders": [{"order": "parallel spins", "energy_meV_per_magnetic_atom": 0}, {"order": "spins opposed in none of the Fe–Fe pairs at 2.48 Å and half at 8.15 Å", "energy_meV_per_magnetic_atom": 13.1}, {"order": "spins opposed in none of the Fe–Fe pairs at 2.48 Å and all at 8.15 Å", "energy_meV_per_magnetic_atom": 25}, {"order": "spins opposed in 1/3 of the Fe–Fe pairs at 2.48 Å and none at 8.15 Å", "energy_meV_per_magnetic_atom": 80}]}, "measured": ["Measured on Ni3Fe (phase not stated): ordered moment 2.97 μB (for Fe, ordered alloy, order about 0.9 assumed, neutron diffraction).", "Measured on FeNi3 (Pm-3m): ordered moment 3 μB (for Fe, ordered alloy, approximate value, neutron scattering).", "Measured on FeNi3 (Pm-3m): ordered moment 2.75 μB (for Fe, neutron diffraction).", "Measured on FeNi3 (Cu3Au (L1_2) type, ordered, Pm-3m): saturation magnetisation 1.265 T (298 K).", "Measured on Ni3Fe (Pm-3m): saturation magnetisation 1.265 T (300 K).", "Measured on FeNi3 (phase not stated): saturation magnetisation 1.22 T.", "Measured on Ni3Fe (Cu3Au type, Pm-3m): saturation moment per atom 1.2 μB (ordered, approximate).", "Measured on Ni3Fe (Pm-3m): saturation moment per atom 1.183 μB (magnetic induction)."], "structure": {"cell": {"a": 2.482, "c": 8.137}, "sites": [["Fe", "1a", 0, 0, 0], ["Ni", "1b", 0, 0, 0.5], ["Ni", "2h", "1/3", "2/3", 0.251]], "relaxed_in": "r²SCAN", "starting_structure": "a calculated one from the Alexandria database"}, "ground_state": {"method": "r²SCAN", "program": "dft", "energy_above_hull_meV_per_atom": 127}, "notes_on_the_results": {"notes": ["By their coarse meshes of k-points, the list's energies can be several meV off.", "The polarisation is averaged over about 0.1 eV, and is negative since it favours the minority spin.", "The crystal lies 127 meV per atom above another structure of this formula, a measured one (COD 9013941) in space group Pm-3m.", "This is the lowest state found from nine collinear starts. The list's distances and energies, per Fe or Ni atom, are from rougher runs with fewer k-points, on the structure relaxed from parallel spins. With the two compared states relaxed and with the full k-points, the best other state of short period (spins opposed in none of the pairs at 2.48 Å and all at 8.15 Å) lies 26 meV per Fe or Ni atom higher. An order that turns over less often, as with two layers up and two down, or unevenly, as with one spin in four, lies closer to parallel spins, at +13.0 meV per Fe or Ni atom with the full k-points, but isn't counted as the best other state. The list leaves out further states, from +117 up."]}}